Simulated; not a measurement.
{"formula": "Ba2Au3P", "space_group": "Pmm2", "property": "electric field gradients and quadrupole couplings", "method": {"name": "r²SCAN", "program": "dft", "known_error": "These runs use's own PAW data, which differ from the ground state's."}, "notes": ["The gradients are for atoms at rest. Vzz is the tensor's principal value of largest size. A coupling is the size of eQVzz/h, for the isotope's tabulated quadrupole moment Q (Stone, IAEA, INDC(NDS)-0833, 2021). A site's number counts its element's sites in the structure's order.", "Spin–orbit coupling is left out, which can move the gradients at and beside Au. In our tests it moved some heavy elements' by next to nothing, and Bi's in Bi₂Se₃ by over half."], "caution": "Some of these results are doubtful; see the notes after them.", "values": {"sites": {"Ba1": {"Vzz_1e21_V_per_m2": -5.89, "asymmetry": 0.72, "isotope": "137Ba", "quadrupole_coupling_size_MHz": 33.6, "highest_NQR_line_MHz": 18.2}, "Ba2": {"Vzz_1e21_V_per_m2": -8.06, "asymmetry": 0.86, "isotope": "137Ba", "quadrupole_coupling_size_MHz": 46.0, "highest_NQR_line_MHz": 25.7}, "Au1": {"Vzz_1e21_V_per_m2": 45.3, "asymmetry": 0.64, "Vzz_axis": "along a", "isotope": "197Au", "quadrupole_coupling_size_MHz": 600, "highest_NQR_line_MHz": 319}, "Au2": {"Vzz_1e21_V_per_m2": 39.5, "asymmetry": 0.02, "Vzz_axis": "along a", "isotope": "197Au", "quadrupole_coupling_size_MHz": 522, "highest_NQR_line_MHz": 261}, "Au3": {"Vzz_1e21_V_per_m2": 38.8, "asymmetry": 0.88, "Vzz_axis": "along a", "isotope": "197Au", "quadrupole_coupling_size_MHz": 513, "highest_NQR_line_MHz": 288}, "P": {"Vzz_1e21_V_per_m2": -8.06, "asymmetry": 0.1}}}, "structure": {"cell": {"a": 4.486, "b": 4.513, "c": 8.081}, "sites": [["Ba", "1a", 0, 0, 0], ["Ba", "1b", 0, 0.5, 0.4925], ["Au", "1c", 0.5, 0, 0.3051], ["Au", "1c", 0.5, 0, 0.6543], ["Au", "1d", 0.5, 0.5, 0.8571], ["P", "1d", 0.5, 0.5, 0.174]], "relaxed_in": "r²SCAN", "starting_structure": "a calculated one from the Alexandria database"}, "ground_state": {"method": "r²SCAN", "program": "dft", "energy_above_hull_meV_per_atom": 50, "magnetic_order": "none"}, "notes_on_the_results": {"notes": ["By Löwdin's projections in the DFT code, Au1's d orbitals hold 9.63 electrons, and dxy + dx²−y² − (dxz + dyz)/2 − dz² is −0.05, with z along the axis of Vzz; Au2's d orbitals hold 9.74 electrons, and dxy + dx²−y² − (dxz + dyz)/2 − dz² is +0.01, with z along the axis of Vzz; Au3's d orbitals hold 9.70 electrons, and dxy + dx²−y² − (dxz + dyz)/2 − dz² is −0.03, with z along the axis of Vzz. These counts move charge from anions to cations, so they compare only between sites with like neighbours, and to about 0.03 electron. A positive imbalance makes Vzz more positive, but uneven p orbitals, which aren't counted, often outweigh it.", "The gradient at Au1, Au2 and Au3 is less sure than the known error says. Those of linear gold(I) were 11 to 38% too small, and those of square-planar gold(III) up to 1.9 mm/s off, most of all where the measured one is near zero.", "At Ba1, Ba2 and P, a coarser mesh of k-points may change the gradient by up to a quarter, or by 0.04 × 10²¹ V/m² where it is small.", "Where the asymmetry is near 1, Vzz's sign and axis say little."]}, "run_times": {"this_property": ["r²SCAN single point with electric field gradients (6 atoms, 2,366 k-points): 92 s on 4 vCPUs (Intel Xeon).", "r²SCAN single point with electric field gradients on a coarser k-mesh as a check (6 atoms, 1,176 k-points): 70 s on 4 vCPUs (Intel Xeon).", "r²SCAN single point (6 atoms, 540 k-points): 42 s on 4 vCPUs (AMD EPYC).", "Together these used 14 vCPU-minutes."]}}